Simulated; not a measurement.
{"property": "capture of carriers at a defect's level", "host": "β-Ga₂O₃", "formula": "Ga2O3", "space_group": "C2/m", "defect": "C on a site of O next to Ca on a site of Ga", "symbol": "C_O–Ca_Ga", "level": "(+2/+1)", "lies_on": "site 1 of O's 3 kinds (3 Ga at a mean 1.91 Å in the crystal) and site 2 of Ga's 2 kinds (6 O at a mean 2.00 Å in the crystal)", "method": "Every value is calculated by DFT, and not measured, in our plane-wave PAW DFT code. Each is under its method's name: the screened hybrid HSE06; DD-r²SCAN, which is r²SCAN with a share of 1/ε∞ = 0.265 of unscreened exact exchange; the middle-range hybrid HISS; or plain r²SCAN, whose gap is too narrow. The cell has 170 sites, on r²SCAN's lattice, with one mean-value k-point and smooth cutoffs centred on 510 eV (HSE06 and HISS) and 540 eV (DD-r²SCAN and r²SCAN). Each charge's start came from a search of many sites, shapes and spins in r²SCAN and HSE06, on an earlier build. HSE06 relaxed those starts. To find two states that a downhill path joins, one charge's structure is then given the other charge and relaxed. Each method relaxed both states at those spins, and followed each along the line through the minima, with closed shells kept unpolarised. Lower electronic states were searched for at both minima's structures, and not at the other points. The points take a looser SCF tolerance than the default, which moved a test's energy by under 0.2 meV. Where the carrier leaves its orbital on the defect, the difference of the two curves is extended as a straight line. Levels have Kumagai and Oba's correction (Phys. Rev. B 89, 195205), and count from that method's own band edges. The ions beyond the cell are added, as a second vibration that a point charge displaces, to the relaxation energies, Huang–Rhys factors, light, barriers and cross-sections. Cross-sections follow Alkauskas, Yan and Van de Walle (Phys. Rev. B 90, 075202), on each method's anharmonic curves. All take HSE06's electron–phonon coupling with the bands within 26 meV of the edge, uncorrected for the cell's charge, and a point charge's Sommerfeld factor at HSE06's harmonic mean mass. That analysis is by our own code. There is no spin–orbit coupling, dispersion term, vibrational entropy or narrowing of the gap by vibrations.", "lab_check": {"result": "This kind missed most of the marks that were set before it was compared with measurements. Only its levels passed. The figures are HSE06's, mostly for Si, Ge and GaN, and no gate oxide or silicon nitride was checked.", "levels": "Passed in HSE06 and DD-r²SCAN, and missed in the other two. 55 of 57 were found, and missed by 0.13 eV on average (10% of the gap), and by up to 0.67. DD-r²SCAN's missed by 0.13, HISS's by 0.18 and r²SCAN's by 0.28. Differences within a host missed by 0.14 eV, which is 90% of their mean size, though those over 0.2 eV had the right sign in 93% of pairs. The only three in oxides (Ga₂O₃ and ZnO) were all about 0.4 eV too shallow (34 to 71% of their depth). HSE06's gaps of GaN and AlN are 8% too narrow, and the other hybrids' 5 to 16% too wide. Oxides' gaps may be further off.", "relaxation_energies": "Missed. 20 were too large by 0.17 eV on average (53% of the measured mean), as an offset and not a factor, and the other hybrids' were larger still. In GaN about 0.07 eV of that comes from how the measured ones are defined. Changes within a host were good to 28%, and those over 0.1 eV had the right sign in 96% of pairs. Ten phonon energies were 37% too low, largely as they leave out the ions beyond the cell.", "light": "Missed. All 16 energies were too low, by 0.45 eV on average (17%; DD-r²SCAN's missed by 12% and HISS's by 11%) and by up to 1.3 in ZnO, though changes over 0.2 eV within a host all had the right sign. Ten widths in GaN were within 11% on average, but their order was unreliable.", "cross_sections": "Missed badly. 30 of 44 got a value. The 16 that release under three times their relaxation energy were off by a median factor of 10, and by up to 10⁵. The other 14 were off by a median factor of about 6,000, and by up to 10¹⁰ or more, nearly all too low, as were all 7 at attractive centres.", "barriers": "Missed. The cross-sections' own had a value for only 11, which missed by 0.02 eV on average, or as much as their size. Of the 16 classical barriers on the curves, 8 were under 0.1 eV, and the rest were 0.12 to 2.3 eV. So a high barrier or a small cross-section here doesn't show that the real capture is slow."}, "known_error": "A random sample, of 69 levels of 25 defects, was repeated in HSE06 in a cell about twice as large, at one k-point. In gaps over 2 eV the levels moved by 0.3% of the gap on average, the relaxation energies by 1.5% of their mean and the barriers by 5% of theirs. In narrower gaps those were 1.3%, 7% and 27%, the last mostly in a few cases. Cross-sections typically moved under twofold, but at worst by over 10⁵ (in Ge). By the later, fuller set of those repeats, about one in nine distances between the minima, and one in seven Huang–Rhys factors, moved by 10% or more. Searching 26 crossings in all coordinates changed their barriers by about 20% of their mean, and lowered 5 by over 0.1 eV. In a small cell, VASP's HSE06 repeated 172 sums of the two relaxation energies to 0.3% of their mean in the wider gaps, and to 0.5% in the narrower. In one more it ended in another electronic state, and was 55% higher. A barrier that rests on an extended curve is rough. Searching 61 defects again, with three times the random moves, found a lower state at 7 of their 183 stable charges (4%).", "definitions": "Q is the mass-weighted distance along the straight line from the higher charge's minimum (x = 0) to the lower's (x = 1). A charge's relaxation energy is its energy at the other's structure above its own minimum. Its phonon energy is from the cell's curvature along Q about that minimum, and its Huang–Rhys factor counts the phonons in its relaxation. A barrier on the curves is the least classical energy at which the two states meet, with the carrier at its band's edge. Tunnelling or a crossing off the line can make a real activation energy far lower, and a repulsive centre's field adds to it. Marcus's is (released − λ)²/4λ, for the mean relaxation energy λ, where the two are within twofold. A capture is inverted if it releases more than the final charge's relaxation energy. Light's energies are vertical ones, between the level and that band's edge. They're given where they lie in the gap and both charges keep the carrier on the defect, and don't show that it glows. A width is at half height, for a Gaussian. It takes one vibration along the line for all those in the cell, and so is narrower than they would give wherever soft and stiff ones both take part. A cross-section is for direct capture by many phonons alone, into one final structure, and is the coefficient over √(3kT/m), with the density-of-states mass. It leaves out capture through excited or hydrogen-like states, other vibrations, Auger capture and light, so a real one can be far larger. The carrier is taken to be in its band, though many oxides trap holes by themselves. A host's atom between the sites, with an empty site beside it, has sometimes just swung aside by about 1 Å, with its bonds whole. A small v is a vacancy.", "notes_with_values_in_HSE06_unless_they_name_another_method": ["In this host HSE06 traps a hole with no defect, about 0.24 eV from its band's edge. So a defect binds one only by as much as its level is deeper than that.", "Some of these results are doubtful; see the notes after them."], "band_gap_eV": {"HSE06": 4.21, "DD-r²SCAN": 5.54, "HISS": 5.39, "r²SCAN": 3.02}, "level_above_valence_band_eV": {"HSE06": 2.66, "DD-r²SCAN": 3.57, "HISS": 3.4, "r²SCAN": 1.87}, "distance_between_the_minima_u½Å": {"HSE06": 3.99, "DD-r²SCAN": 4.0, "HISS": 4.25, "r²SCAN": 3.92}, "longest_move_of_an_atom_Å": {"HSE06": 0.32, "DD-r²SCAN": 0.33, "HISS": 0.35, "r²SCAN": 0.32}, "part_of_each_relaxation_energy_from_ions_beyond_the_cell_eV": 0.3, "states": [{"charge": 2, "net_spin_μB": 1, "structure_in_HSE06": "One C lies between the sites, with 2 O at 1.37 to 1.40 Å and 1 Ga at 2.03 Å. One Ca lies on a 6-fold site of Ga, with 5 O at 2.14 to 2.33 Å. A 3-fold site of O is empty, 1.49 Å from the C and 1.79 Å from the Ca. Those two atoms are 3.24 Å apart. Of the host's other atoms, these have drawn apart: O–Ga from 1.94 to 2.63 Å and Ga–O from 1.94 to 2.98 Å.", "relaxation_energy_eV": {"HSE06": 1.57, "DD-r²SCAN": 1.71, "HISS": 1.77, "r²SCAN": 1.48}, "phonon_energy_meV": {"HSE06": 25, "DD-r²SCAN": 26, "HISS": 26, "r²SCAN": 25}, "Huang_Rhys_factor": {"HSE06": 55.0, "DD-r²SCAN": 57.0, "HISS": 61.0, "r²SCAN": 51.0}}, {"charge": 1, "net_spin_μB": 0, "structure_in_HSE06": "One C lies between the sites, with 2 O at 1.44 to 1.49 Å and 2 Ga at 2.02 to 2.03 Å. One Ca lies on a 6-fold site of Ga, with 5 O at 2.15 to 2.35 Å. A 3-fold site of O is empty, 1.34 Å from the C and 1.77 Å from the Ca. Those two atoms are 3.08 Å apart. Of the host's other atoms, these have drawn apart: O–Ga from 1.94 to 2.89 Å and Ga–O from 1.94 to 2.73 Å.", "relaxation_energy_eV": {"HSE06": 1.71, "DD-r²SCAN": 1.81, "HISS": 1.89, "r²SCAN": 1.57}, "phonon_energy_meV": {"HSE06": 36, "DD-r²SCAN": 37, "HISS": 37, "r²SCAN": 35}, "Huang_Rhys_factor": {"HSE06": 43.0, "DD-r²SCAN": 45.0, "HISS": 47.0, "r²SCAN": 40.0}}], "electron_capture": {"reaction": "C_O–Ca_Ga(+2) + e⁻ → C_O–Ca_Ga(+1)", "centre": "attractive", "energy_released_eV": {"HSE06": 1.55, "DD-r²SCAN": 1.97, "HISS": 2.0, "r²SCAN": 1.15}, "barrier_on_the_curves_eV": {"HSE06": 0.01, "DD-r²SCAN": 0.01, "HISS": 0.0, "r²SCAN": 0.04}, "Marcus's_barrier_eV": {"HSE06": 0.0, "DD-r²SCAN": 0.01, "HISS": 0.0, "r²SCAN": 0.02}, "emitted_light_eV": {"DD-r²SCAN": 0.16, "HISS": 0.1}, "absorbed_light_that_frees_the_carrier_eV": {"HSE06": 3.12, "DD-r²SCAN": 3.68, "HISS": 3.76, "r²SCAN": 2.63}, "doubts_on_the_cross_section": "A value over 1.6e-13 cm² passes what s-wave scattering allows at 300 K, so it only shows that the capture is very fast.", "direct_multiphonon_cross_section_at_300_K_cm²": {"HSE06": 1.4e-13, "DD-r²SCAN": 1.6e-13, "HISS": 2e-13, "r²SCAN": 3.6e-14}, "its_range_among_the_hybrids_in_decades": 0.2, "in_HSE06": {"coupling_eV_per_u½Å": 0.025, "coupling_taken_at": "C_O–Ca_Ga(+1)", "Sommerfeld_factor_at_300_K": 15.0, "coefficient_at_300_K_cm³_per_s": 3.1e-06, "cross_section_cm²": {"150 K": 3.2e-13, "450 K": 8.2e-14}, "its_activation_energy_near_300_K_eV": -0.03}}, "hole_capture": {"reaction": "C_O–Ca_Ga(+1) + h⁺ → C_O–Ca_Ga(+2)", "centre": "repulsive", "energy_released_eV": {"HSE06": 2.66, "DD-r²SCAN": 3.57, "HISS": 3.4, "r²SCAN": 1.87}, "barrier_on_the_curves_eV": {"r²SCAN": 0.04}, "Marcus's_barrier_eV": {"HSE06": 0.16, "DD-r²SCAN": 0.47, "HISS": 0.33, "r²SCAN": 0.02}, "emitted_light_eV": {"HSE06": 1.09, "DD-r²SCAN": 1.86, "HISS": 1.63, "r²SCAN": 0.39}, "its_width_at_0_K_eV": {"HSE06": 0.54, "DD-r²SCAN": 0.57, "HISS": 0.57}, "absorbed_light_that_frees_the_carrier_eV": {"DD-r²SCAN": 5.38, "HISS": 5.29}, "doubts_on_the_cross_section": "With the coupling at C_O–Ca_Ga(+1) instead, HSE06 gives 3.1e-24 cm². A point charge overstates the repulsion of so heavy or weakly screened a carrier.", "direct_multiphonon_cross_section_at_300_K_cm²": {"HSE06": 3.3e-23, "DD-r²SCAN": "under 1e-24", "HISS": "under 1e-24", "r²SCAN": 1.2e-20}, "in_HSE06": {"coupling_eV_per_u½Å": 0.0059, "coupling_taken_at": "C_O–Ca_Ga(+2)", "Sommerfeld_factor_at_300_K": 1.4e-05, "coefficient_at_300_K_cm³_per_s": 2e-16, "cross_section_cm²": {"150 K": "under 1e-24", "450 K": 5e-22}, "its_activation_energy_near_300_K_eV": 0.17}}, "agreement_between_methods": {"the_level_lies": {"in the gap's upper half": "HSE06, DD-r²SCAN, HISS and r²SCAN"}, "the_lower_barrier_on_the_curves_is": {"the electron's": "HSE06, DD-r²SCAN and HISS", "neither, within 0.05 eV or both too high": "r²SCAN"}, "the_electron's_capture_is": {"not inverted": "HSE06 and r²SCAN", "inverted": "DD-r²SCAN and HISS"}, "the_hole's_capture_is": {"inverted": "HSE06, DD-r²SCAN, HISS and r²SCAN"}, "range_of_λ_among_the_hybrids_as_percent_of_its_mean": 11}, "atoms_in_HSE06": {"orbital_that_takes_the_carrier": "By Löwdin's projections at x = 0.5 and one k-point, which can make like atoms differ, it has 48% on C1 (mostly p), 10% on O2 (mostly p), 9% on Ga2 (mostly p) and 6% on O1 (mostly p), and 1% on the half of the atoms that is furthest from the defect.", "bonds_and_near_distances_that_change_most_Å_from_+2_to_+1": ["Ga2–C1 2.517 → 2.034", "Ga2–O2 2.031 → 2.179", "Ga3–O2 1.954 → 1.835", "Ga4–O8 2.041 → 1.947", "O2–C1 1.399 → 1.487", "O9–Ga2 1.868 → 1.942"], "columns": "atom | place at x = 0, in Å from the defect's middle | move to x = 1, in Å | moments at x = 0 and 1, in μB | Bader charges likewise", "nearest_atoms": ["C1 | 0.58 1.24 -0.76 | -0.21 0.05 0.24 | 0.51 0.00 | 0.59 0.12", "Ca1 | -0.45 -1.36 0.86 | 0.01 0.03 0.01 | 0.03 0.00 | 1.58 1.58", "O1 | 1.92 1.36 -1.03 | -0.14 -0.10 0.18 | 0.11 0.00 | -1.28 -1.25", "O2 | 0.06 2.48 -0.38 | -0.05 0.26 -0.12 | 0.11 0.00 | -1.26 -1.20", "Ga1 | -0.56 0.20 -2.07 | -0.03 0.08 0.09 | 0.05 0.00 | 1.82 1.74", "O3 | -2.59 -1.38 0.69 | 0.00 0.00 0.01 | 0.00 0.00 | -1.36 -1.36", "O4 | 0.02 -3.17 -0.24 | -0.02 0.02 0.01 | 0.00 0.00 | -1.36 -1.36", "O5 | 1.57 -1.34 1.81 | 0.01 0.00 0.02 | 0.00 0.00 | -1.37 -1.37", "Ga2 | -0.62 1.75 1.40 | 0.12 -0.15 -0.10 | 0.04 0.00 | 2.00 1.86", "O6 | -0.61 -3.03 2.48 | 0.00 0.01 0.01 | 0.00 0.00 | -1.35 -1.35", "O7 | -0.65 0.26 2.53 | 0.03 -0.03 0.07 | 0.01 0.00 | -1.35 -1.36", "Ga3 | -0.69 3.12 -2.07 | -0.02 0.05 -0.07 | 0.03 0.00 | 1.98 1.98", "O8 | 1.37 1.68 1.82 | 0.12 0.01 0.14 | 0.02 0.00 | -1.34 -1.35", "O9 | -0.70 3.27 2.47 | 0.03 -0.09 -0.07 | 0.00 0.00 | -1.34 -1.34", "Ga4 | 1.30 3.18 3.21 | 0.01 -0.02 0.02 | 0.00 0.00 | 2.05 2.05"]}, "curves_in_HSE06": {"columns": "x | Q in u½Å | the cell's energy in eV above its own minimum, of C_O–Ca_Ga(+2) | of C_O–Ca_Ga(+1). Brackets mark a point that the curve leaves out, as one charge's electrons are changing their state there or before it, and a dash one that wasn't obtained.", "points": ["-1.32 | -5.26 | 2.611 | –", "-1.00 | -3.99 | 1.421 | (3.626)", "-0.69 | -2.74 | 0.628 | (2.759)", "-0.35 | -1.39 | 0.150 | 2.064", "0.00 | 0.00 | 0.000 | 1.412", "0.25 | 1.00 | 0.073 | 0.923", "0.50 | 2.00 | 0.293 | 0.472", "0.75 | 2.99 | 0.682 | 0.135", "1.00 | 3.99 | 1.277 | 0.000", "1.26 | 5.04 | 2.185 | 0.193", "1.46 | 5.81 | 3.078 | 0.631", "1.66 | 6.61 | (4.257) | 1.434", "1.85 | 7.38 | – | 2.639"]}, "host_crystal": {"primitive_cell_Å": ["0.0000 3.0398 0.0000", "-1.3888 0.0000 5.6410", "6.1283 -1.5199 0.0022"], "supercell_matrix": [[-2, -2, -1], [-4, 1, 0], [1, -1, -2]], "nearest_image_Å": 12.6, "means_over_directions_in_r²SCAN": {"optical_permittivity": 3.78, "static_permittivity": 11.0, "mean_longitudinal_optical_phonon_meV": 80}, "masses_of_one_band_and_valley_in_HSE06": {"electron": {"density_of_states": 0.27, "harmonic_mean": 0.27}, "hole": {"density_of_states": 3.7, "harmonic_mean": 3.6}}}, "notes_on_the_results": {"notes_with_values_in_HSE06_unless_they_name_another_method": ["In C_O–Ca_Ga(+2), C has left its site.", "C_O–Ca_Ga(+2) is never the lowest charge (a negative U), by at least 0.06 eV: +3 and +1 are equal at 2.49 eV from the valence band's edge, though their lowest states and its own aren't all on one kind of site.", "This C_O–Ca_Ga(+1) lies 0.23 eV above the lowest that was found at that charge, and so is metastable. The level between the two charges' lowest states is at 2.43 eV from the valence band's edge.", "In C_O–Ca_Ga(+1), C has left its site."]}, "run_times": ["HSE06 relaxation and search for lower electronic states in our DFT code, 4 runs (170 atoms): 28 to 37 s each on one H100.", "HSE06 in our DFT code: both charges' relaxations, the points of both curves, and the searches for lower electronic states (170 atoms): 185 s on one H100.", "HSE06 relaxation of the perfect supercell, and band edges in the primitive cell, in our DFT code (170 atoms): 19 s on one H200.", "HSE06 electron–phonon couplings with the band edges in our DFT code (170 atoms): 217 s on one H100.", "DD-r²SCAN in our DFT code: both charges' relaxations, the points of both curves, and the searches for lower electronic states (170 atoms): 314 s on one H100.", "DD-r²SCAN relaxation of the perfect supercell, and band edges in the primitive cell, in our DFT code (170 atoms): 17 s on one H200.", "HISS in our DFT code: both charges' relaxations, the points of both curves, and the searches for lower electronic states (170 atoms): 256 s on one H100.", "HISS relaxation of the perfect supercell, and band edges in the primitive cell, in our DFT code (170 atoms): 51 s on one H200.", "r²SCAN in our DFT code: both charges' relaxations, the points of both curves, and the searches for lower electronic states (170 atoms): 846 s on 32 vCPUs (Intel Xeon 6975P-C).", "r²SCAN relaxation of the perfect supercell, and band edges in the primitive cell, in our DFT code (170 atoms): 20 s on 32 vCPUs (AMD EPYC)."]}